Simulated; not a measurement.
{"formula": "Cu15Ga4Si", "space_group": "P4/mmm", "property": "optical response and colour of a metal", "method": {"name": "r²SCAN", "program": "dft", "known_error": "In our tests on 21 metals, its reflectance near 633 nm missed the measured one by 4 percentage points in the median, but by 19 to 28 in copper, TiN and AuAl₂, and in an earlier test by 38 in VN."}, "notes": ["The spectrum is that of independent particles, without local fields or spin–orbit coupling. The free electrons' damping isn't calculated, but taken as 0.1 eV. The transitions between bands are smeared by 0.1 eV, and their lifetimes, which would smooth peaks and dips, are left out.", "A reflectance is a flat surface's at normal incidence, and the colour is that of its mirror reflection in daylight. They and ε are means over polarisations. The film is free-standing and has that mean ε, and the sunlight is AM1.5G. The sphere is far smaller than the wavelength, and a value for a range is a mean over photon energy.", "r²SCAN puts the filled d bands of Cu too high, so any transitions from them begin too low, in a true metal by some tenths of an eV.", "The lowest plasmon is taken as the first energy at which ε₁ rises through zero with an ε₂ under 2, or under 5 if that zero is sharp. The strongest peak of energy loss can lie far higher. Over 8 eV ε₁ often grazes zero, so the plasmon can be many eV wide, and another zero could have counted. Its energy hasn't been tested against measurement."], "values": {"unscreened_plasma_energy_of_free_electrons_eV": 7.78, "least_unscreened_plasma_energy_over_polarisations_eV": 7.25, "polarisation_of_plasmon_and_onset": "none, as they are those of the mean ε", "lowest_plasmon_eV": 16.69, "interband_onset_eV": null, "reflectance_percent": {"450 nm": 61, "550 nm": 69, "633 nm": 70, "650 nm": 71}, "permittivity_at_633_nm": {"ε1": -12, "ε2": 12}, "interband_ε2": {"0.5 eV": 55, "0.75 eV": 30, "1 eV": 9.8, "1.25 eV": 6.5, "1.5 eV": 8.2, "2 eV": 12, "3 eV": 6.6, "5 eV": 7.2}, "plasmonic_quality_−ε1/ε2_at_633_nm": 0.97, "colour_CIELAB": {"L*": 86, "a*": -3, "b*": 6, "C*": 7}, "sunlight_absorbed_by_an_opaque_piece_percent": 22, "daylight_through_a_10_nm_film_percent": 31, "width_of_hyperbolic_range_eV": 0.0, "absorption_of_a_small_sphere_in_water_um2_per_um3": {"400 to 700 nm": 25, "700 to 1350 nm": 2.3}, "mean_interband_ε2_from_800_to_2500_nm": 18}, "structure": {"cell": {"a": 3.633, "c": 18.224}, "sites": [["Cu", "1a", 0, 0, 0], ["Cu", "2e", 0, 0.5, 0.5], ["Cu", "2g", 0, 0, 0.1971], ["Cu", "2g", 0, 0, 0.3992], ["Cu", "4i", 0, 0.5, 0.096], ["Cu", "4i", 0, 0.5, 0.2985], ["Ga", "2h", 0.5, 0.5, 0.198], ["Ga", "2h", 0.5, 0.5, 0.3993], ["Si", "1c", 0.5, 0.5, 0]], "relaxed_in": "r²SCAN", "starting_structure": "a calculated one from the Alexandria database"}, "ground_state": {"method": "r²SCAN", "program": "dft", "energy_above_hull_meV_per_atom": 16, "magnetic_order": "none"}, "notes_on_the_results": {"notes": ["The free electrons' plasma energy is 7.78 eV (8.0 across c and 7.3 along c). With the transitions between bands, the lowest plasmon lies at 16.69 eV, where the mean ε₁ rises through zero and ε₂, with the free electrons' part, is 0.92.", "Up to 8 eV, the mean ε₂ of the transitions between bands has local peaks of 12 at 2.1 eV and 8.9 at 4.0 eV. It is already over 1 at 0.3 eV, the lowest energy that is looked at, so no onset is given. A clear window, in which it stays under 1 just above the plasmon, is looked for only where the plasmon lies under 5 eV.", "The absorption of a small sphere of it in water has no strong, clear peak between 0.5 and 5 eV, but rises to 68 μm² per μm³ by 5 eV. The sphere's plasmon needs ε₁ near −3.5 and a small ε₂."]}, "run_times": {"this_property": ["r²SCAN single point with independent-particle optics (20 atoms, 288 k-points, 254 bands, k·p interpolation between the k-points): 6.2 min on 4 vCPUs (Intel Xeon)."]}}